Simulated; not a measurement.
{"formula": "Y3CuSiS7", "space_group": "P6_3", "property": "point defect", "of": {"defect": "Mg on Cu's site"}, "method": {"name": "HSE06 supercell at one k-point, with the atoms held where r²SCAN left them after a search in PBEsol, and corrected for its size", "program": "VASP 6.6.1, with our DFT code for the band gap and the permittivities, and pydefect 0.10.1 for the correction"}, "notes": ["Charges from +1 to −1 were calculated, in a supercell of 48 atoms whose images lie 9.9 Å apart. There, at one mean-value k-point, away from Γ, VASP relaxed ten defect structures with PBEsol, and then, with r²SCAN, the best at each charge that the defect held. A relaxation stops, often at its first step in the second functional, once it is predicted to gain under 4 meV more in the first or 8 meV in the second, and that gain is counted. One that runs out of steps may have up to 50 meV left. The size correction (after Kumagai and Oba) uses a static permittivity of 14.5 to 17.0 by axis.", "Only the nearest neighbours are listed, so longer bonds may be left out.", "The remaining notes are on the crystal's structure and ground state.", "r²SCAN puts Cu's and Ag's filled d levels too high, so such a compound's gap is typically 0.6 to 1.1 eV too narrow, and can close."], "caution": "Some of these results are doubtful; see the notes after them.", "values": {"host_band_gap_eV": 2.75, "stable_charges": [1, 0], "further_charges_may_be_stable": true, "transition_levels": [{"charges": "+1/0", "above_valence_band_eV": 2.71, "below_conduction_band_eV": 0.04, "kind": "shallow donor"}]}, "structure": {"cell": {"a": 9.887, "c": 5.704}, "sites": [["Y", "6c", 0.1291, 0.3574, 0], ["Cu", "2a", 0, 0, 0.4558], ["Si", "2b", "1/3", "2/3", 0.5892], ["S", "2b", "1/3", "2/3", 0.2209], ["S", "6c", 0.0941, 0.2565, 0.4713], ["S", "6c", 0.1072, 0.5835, 0.7375]], "relaxed_in": "r²SCAN", "starting_structure": "a calculated one from the Materials Project"}, "ground_state": {"method": "r²SCAN", "program": "our DFT code", "energy_above_hull_meV_per_atom": 0, "magnetic_order": "none"}, "notes_on_the_results": {"notes": ["VASP then ran HSE06 on two of the defect's structures and on the perfect cell, with the atoms held. Those are the states that were stable in r²SCAN or might become so, and the hybrid hasn't tested any other charge. The valence-band top is the perfect cell's highest level, moved by r²SCAN's step from its k-point to the true top, and the gap of 2.7 eV is HSE06's by our DFT code.", "As the Fermi level rises through the gap, the defect's charge goes from +1 to 0. (+1/0) is shallow: no deeper state of its electron was found, and a hydrogen-like model with a calculated band mass of 0.77 free-electron masses binds it by roughly 0.045 eV. No negative state was found to be stable in the gap.", "Counting from the valence-band top, the study from r²SCAN's energies, in the same gap, has (+1/0) shallow, about 0.045 eV from the conduction-band bottom by a hydrogen-like model.", "At a charge of +1, it has 6 S at 2.42 to 2.90 Å and 1 Cu at 2.51 Å, where Cu had 3 S at 2.22 Å, and lies 0.9 Å off the site.", "In HSE06 some of the charge is in a band at a charge of 0, so that state is left out.", "At a charge of −1 the extra electrons spread widely from each of the search's usual starting structures that settled in PBEsol, whose conduction band lies too low. So four distorted starting structures were relaxed again at a k-point where that band lies 0.30 eV higher. None gave a settled structure with those electrons localised in the gap. A DX centre isn't ruled out.", "These further numbers aren't settled. A state at a charge of 0 isn't counted, since some of the charge is in a band. If it is counted, then by HSE06's own states, at +1 and 0, (+1/0) lies 0.12 eV inside the conduction band. The energy of so spread an electron depends on the cell. At its one k-point, the perfect crystal's lowest empty level lies 0.36 eV above the conduction-band bottom, and the electron gains up to 0.14 eV by exchange with itself.", "A shallow level's depth isn't the hybrid's own, since the model takes its mass and permittivity from the study in r²SCAN. HSE06 often makes so wide a gap too narrow, by a few tenths of an eV or, in the widest, by over 2 eV, so levels may lie further from one edge or both than is given, and one just inside the true gap may be missed."], "on_the_method": {"known_error": "Twenty donors' levels were 0.13 eV from measured ones on average, but the eight deeper than 0.1 eV were 0.3 off and the worst 1.2."}}, "run_times": {"this_property": ["Our DFT code, r²SCAN single point (24 atoms, 36 k-points): 24 s on 4 vCPUs (Intel Xeon).", "Our DFT code, HSE06 single point with band energies (24 atoms, 36 k-points, bands at 2 k-points): 3.7 min on 16 vCPUs (Intel Xeon).", "Our DFT code, r²SCAN single point with band energies (24 atoms, 45 k-points, bands at 4 k-points): 35 s on 4 vCPUs (Intel Xeon).", "Our DFT code, r²SCAN DFPT Γ-point phonons, permittivity and Born charges with their ground state (24 atoms, 45 k-points, further k-points of its own for the field's response): 1.9 min on 16 vCPUs (AMD EPYC).", "pydefect, finite-size charge corrections, 10 runs: 2 to 5 s each on 4 vCPUs (AMD EPYC), summing to 30 s.", "Its runs, timed or not, include those on the perfect crystal, and the semilocal search for the defect's structures."]}}